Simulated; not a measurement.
{"formula": "CaPd2GeSi", "space_group": "P4/nmm", "property": "Bader charges", "method": {"name": "r²SCAN, with Bader's analysis of the density", "program": "our DFT code", "known_error": "In our tests on over 100 crystals, our DFT code's and VASP's mean charges of an element differed by 0.01 e in the median, and by about 0.3 e at most, in perchlorates, where our DFT code's match a calculation with all the electrons."}, "notes": ["Sites are numbered by element in the order of the structure's list, and are given only where an element's atoms differ by 0.05 e or more.", "A Bader charge is not an oxidation state: in a salt it's usually smaller, and in an alloy it also counts how the atoms share the space.", "Our own script averages the atoms' charges, and gives any maximum of the density on a bond between two like atoms of a non-metal or metalloid to those atoms.", "Electrons between the atoms, as in an electride, count as an atom's unless the density has a maximum there."], "values": {"mean_charges_e": {"Ca": 1.44, "Pd": -0.9, "Ge": 0.0, "Si": 0.36}, "charges_of_unlike_sites_e": {"Pd1": -0.84, "Pd2": -0.95}, "mean_basin_volumes_Å3": {"Ca": 13.5, "Pd": 21.4, "Ge": 18.4, "Si": 15.8}}, "structure": {"origin_choice": 2, "cell": {"a": 4.214, "c": 10.194}, "sites": [["Ca", "2c", 0.25, 0.25, 0.2499], ["Pd", "2a", 0.75, 0.25, 0], ["Pd", "2c", 0.25, 0.25, 0.6434], ["Ge", "2b", 0.75, 0.25, 0.5], ["Si", "2c", 0.25, 0.25, 0.8777]], "relaxed_in": "r²SCAN", "starting_structure": "a calculated one from the Open Quantum Materials Database"}, "ground_state": {"method": "r²SCAN", "program": "our DFT code", "energy_above_hull_meV_per_atom": 35, "magnetic_order": "none"}, "repeats": [{"of": "Bader's analysis", "report": ["The program critic2 divided VASP's r²SCAN density of our DFT code's structure among the atoms by Bader's method.", "Bader charges, in e, as each element's mean: Ca +1.43, Pd −0.93, Ge +0.02 and Si +0.42.", "Where an element's atoms differ, their charges by site are: Pd1 −0.90 and Pd2 −0.97."]}], "notes_on_the_results": {"notes": ["The remaining notes are on the crystal's structure and ground state.", "The crystal lies 35 meV per atom above another structure of this formula, one built by analogy with a form of CePd₂GeSi, in space group I4mm."]}, "run_times": {"this_property": ["Our DFT code, r²SCAN single point with Bader charges (10 atoms, 486 k-points): 28 s on 4 vCPUs (AMD EPYC)."]}}